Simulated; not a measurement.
{"formula": "Sr8As5Cl", "space_group": "I-4", "property": "band gap", "method": {"name": "HSE06, without phonons or spin–orbit coupling, but for the values that name the coupling", "program": "dft", "known_error": "In our tests on 150 semiconductors to which it gave 1 to 4 eV, HSE06 missed the measured gap by 0.3 eV on average, and was up to about 1 eV too narrow in ionic ones."}, "notes": ["In our tests on 16 gaps under 4 eV, HSE06 with the coupling was 0.2 eV narrower than measured on average, and it can be 1 eV narrower in an ionic crystal."], "structure": {"cell": {"a": 9.406, "c": 9.428}, "sites": [["Sr", "8g", 0.0702, 0.1744, 0.3055], ["Sr", "8g", 0.0713, 0.3116, 0.9307], ["As", "2a", 0, 0, 0], ["As", "8g", 0.1319, 0.2488, 0.6189], ["Cl", "2c", 0, 0.5, 0.25]], "relaxed_in": "r²SCAN+rVV10", "starting_structure": "a calculated one from the Alexandria database"}, "values": {"band_gap_eV": 1.82, "gap_type": "direct", "valence_top_at": "Γ", "conduction_bottom_at": "Γ", "least_direct_gap_eV": 1.82, "band_gap_with_spin_orbit_eV": 1.75}, "ground_state": {"method": "r²SCAN+rVV10", "program": "dft", "energy_above_hull_meV_per_atom": 0, "band_gap_eV": 1.59, "magnetic_order": "none"}, "notes_on_the_results": {"notes": ["The gap with spin–orbit coupling is HSE06's, less the 0.07 eV that the coupling takes from the gap in r²SCAN on this structure."]}, "run_times": {"this_property": ["HSE06 single point with band energies (14 atoms, 3×3×3 k-mesh, bands at 4 k-points): 19 s on 16 vCPUs (AMD EPYC).", "r²SCAN single point, 2 runs (14 atoms): 17 s (3×3×3 k-mesh) and 36 s (96 k-points) on 4 vCPUs (Intel Xeon).", "r²SCAN single point with band energies (14 atoms, 3×3×3 k-mesh, bands at 44 k-points): 22 s on 16 vCPUs (Intel Xeon).", "r²SCAN single point with band energies (14 atoms, 3×3×3 k-mesh, bands at 3 k-points): 20 s on 4 vCPUs (Intel Xeon).", "r²SCAN+SOC single point with band energies (14 atoms, 3×3×3 k-mesh, with a search for the band edges over many further k-points): 86 s on 16 vCPUs (Intel Xeon).", "Together these used 39 vCPU-minutes.", "Of these, the runs added for a study of the band edges with spin–orbit coupling (methods run: r²SCAN, r²SCAN+SOC) used 34 vCPU-minutes.", "A calculation may also rest on runs that weren't added for it."]}}